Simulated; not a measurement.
{"material": "amorphous Sn₇₃W₁₉In₈ oxide", "nominal_atomic_percent": {"In": 2.54, "O": 68.25, "Sn": 23.17, "W": 6.03}, "how_its_cells_were_made": "The learned potential PET-MAD-S 1.6 cooled 6 melts of about 99 atoms (starting temperature 3500 to 3800 K) at 77 to 84 K/ps, with its pressure corrected to DFT's, to 45% of their starting temperature, and then to 300 K in a few ps. VASP, in r²SCAN+rVV10 without spin, then relaxed each glass's atoms and volume at 0 K. Springs kept the hot anions from pairing. So fast a quench leaves more disorder than a real glass has, and the composition may really crystallise or unmix.", "cell": "Number 4 of 6. One cell's values scatter about the glass's.", "atoms_in_the_cell": {"In": 2, "O": 67, "Sn": 23, "W": 6}, "structure": {"method": "A learned potential's quench, last relaxed in r²SCAN+rVV10 by our DFT code.", "cubic_cell_side_angstrom": 10.986, "positions_angstrom": {"In": [[10.67, 1.02, 8.0], [5.28, 8.77, 7.57]], "O": [[2.99, 10.31, 10.54], [8.23, 7.02, 6.83], [8.48, 8.85, 9.05], [10.74, 2.49, 2.66], [6.95, 0.49, 9.88], [3.88, 5.66, 8.52], [3.99, 3.35, 7.66], [4.39, 10.27, 3.94], [2.38, 0.71, 1.96], [1.84, 2.04, 4.31], [0.28, 9.42, 0.76], [5.37, 4.88, 3.24], [2.44, 8.98, 2.95], [8.13, 0.0, 5.6], [8.35, 6.52, 3.72], [1.55, 0.23, 8.5], [1.99, 8.45, 5.49], [2.94, 0.28, 5.97], [9.09, 4.42, 7.25], [4.42, 5.17, 0.22], [5.94, 1.53, 5.01], [8.8, 1.74, 7.65], [10.94, 10.43, 6.53], [5.39, 7.83, 2.72], [6.4, 3.95, 9.59], [3.16, 6.05, 2.18], [5.1, 0.29, 0.93], [9.12, 4.36, 1.52], [3.91, 3.66, 5.37], [2.32, 6.9, 10.7], [0.59, 5.29, 1.23], [2.24, 5.95, 6.87], [5.73, 10.65, 6.77], [10.12, 1.81, 5.24], [7.41, 3.95, 5.18], [9.97, 4.47, 4.16], [0.92, 8.59, 8.66], [7.58, 8.92, 0.66], [0.0, 3.03, 8.73], [9.65, 9.05, 3.7], [3.29, 8.51, 7.88], [4.31, 2.18, 10.5], [5.51, 5.74, 6.46], [8.66, 2.88, 10.5], [2.73, 3.62, 1.7], [7.05, 6.24, 1.04], [6.85, 3.14, 1.47], [9.05, 0.44, 1.29], [0.69, 3.62, 6.27], [3.43, 6.2, 4.77], [0.5, 5.75, 8.74], [2.32, 4.17, 10.18], [0.59, 10.64, 3.7], [6.4, 2.34, 7.34], [6.24, 7.19, 8.67], [0.52, 6.96, 3.4], [9.71, 7.51, 1.63], [8.57, 5.9, 9.7], [10.63, 6.12, 6.14], [5.4, 9.38, 9.67], [8.03, 2.0, 3.56], [10.16, 10.9, 9.73], [4.48, 2.44, 3.15], [5.45, 8.39, 5.48], [7.19, 9.86, 3.28], [1.47, 4.58, 4.07], [4.3, 0.67, 8.55]], "Sn": [[1.02, 10.04, 10.1], [2.55, 0.08, 3.81], [3.39, 4.32, 3.5], [8.47, 10.36, 10.71], [7.99, 8.26, 2.49], [1.32, 6.51, 5.14], [3.81, 1.86, 1.39], [7.42, 2.22, 9.05], [0.41, 8.82, 2.59], [1.86, 9.78, 7.03], [6.36, 3.11, 3.47], [2.18, 6.97, 8.7], [9.93, 10.66, 4.83], [4.34, 3.96, 9.6], [4.63, 1.46, 6.74], [10.03, 5.79, 2.55], [8.84, 2.31, 1.68], [5.21, 6.19, 1.71], [8.72, 5.55, 5.47], [3.96, 8.21, 4.09], [7.66, 4.61, 0.11], [6.22, 10.32, 4.86], [7.88, 2.04, 5.84]], "W": [[3.96, 5.07, 6.6], [4.67, 10.9, 10.17], [7.99, 7.21, 8.61], [2.25, 5.28, 0.62], [0.31, 2.97, 4.28], [10.86, 4.43, 7.66]]}}, "density": {"method": "The volume that VASP's r²SCAN+rVV10 gave after the learned potential's quench.", "known_error": "It was 4% from the measured density (root mean square) in 45 oxide glasses and dense films.", "g_per_cm3": 6.43}, "thermal_conductivity": {"method": "Calculated by the harmonic theory of Allen and Feldman, in r²SCAN+rVV10 without spin, by our plane-wave PAW DFT code. That relaxed the cell's atoms again at its volume, to 0.003 eV/Å, and found its force constants by perturbation theory, at 500 eV and Γ. They were interpolated to 4×4×4 wavevectors, with the long-ranged forces of the Born charges. A mode's diffusivity sums its couplings to the others by the heat flux, and we gave that sum's delta function a Gaussian's standard deviation of 1.1 meV, which is four spacings of the lower half of the modes. The modes have Bose–Einstein statistics, and the structure is frozen at every temperature. Anharmonicity, the long free paths of sound waves, any electrons' heat and a film's interfaces are left out.", "known_error": "It usually reads low, and it failed its check on films. For about 55 bulk oxide glasses at room temperature, it gave a median 0.8 of the measured value, and 0.65 to 1.1 for eight in ten. About a quarter of those were measured as diffusivities, which we multiplied by our own heat capacities. For 19 oxide and nitride films the median was 0.8 too, but that range was 0.5 to 1.6, and it predicted the changes between one laboratory's films no better than assuming none. In–Zn and In–Ga–Zn oxides read 0.45 to 0.75, and no oxide of Hf or Zr could be checked. Other temperatures are nearly unchecked, and the cold values can be much lower still, as Si₃N₄'s was at 100 K.", "at_300_k_w_per_m_k": 0.625, "along_x_y_and_z_at_300_k_w_per_m_k": [0.605, 0.608, 0.663], "by_temperature_w_per_m_k": {"100 K": 0.349, "150 K": 0.459, "200 K": 0.535, "250 K": 0.588, "300 K": 0.625, "400 K": 0.672, "500 K": 0.698, "600 K": 0.714}}, "dielectric_response": {"method": "Perturbation theory in r²SCAN+rVV10 by our DFT code, on a shifted 2×2×2 mesh, with the ions' part from the harmonic modes at Γ. One soft mode can dominate that part in a cell.", "known_error": "These weren't themselves checked against measurements. In 356 oxide cells both constants were a median 2% above those of a method in VASP, whose static constant erred by about 25% against measured oxides. That one was 1.6 to 1.8 times too high for five of nine films with much La or Zr, and only 0.4 to 0.6 of the four highest measured constants, those of Nb₂O₅, SrTa₂O₆, LaLuO₃ and a bismuth borate.", "electronic_dielectric_constant": 4.1, "static_dielectric_constant": 12.5, "mean_born_charges_e": {"In": 3.35, "O": -2.0, "Sn": 4.18, "W": 5.19}}, "run_times": ["r²SCAN+rVV10 relaxation, perturbation theory with a field and Allen–Feldman sums in our DFT code (98 atoms): 578 s on 16 vCPUs (AMD EPYC)."]}